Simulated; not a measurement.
{"formula": "Sr3Ir2C", "space_group": "C2/c", "property": "surface energy and work function", "of": {"face": "(1 1 1)", "termination": "Sr, with Sr at 0.23 Å and Sr at 0.79 Å beneath it as cut"}, "method": {"name": "r²SCAN on a slab", "program": "dft", "known_error": "In our r²SCAN tests, work functions were 0.2 eV too low on average and up to 0.7 (37 faces of 16 crystals), and five elements' mean surface energies within 21% of measurement; compounds' are untested."}, "notes": ["The surface stress is rough: in our test on one face of a metal, it went from 0.8 to 1.9 N/m with the mesh and the thickness.", "The cut breaks 15.2 Sr–Ir (3.06 to 3.56 Å) and 3.0 Sr–C (2.84 Å) bonds per nm², besides 3.0 Sr–C (3.55 Å) contacts, for the two new faces together.", "The slab is bare and stoichiometric. A learned potential (PET-OMat) chose its cut and starting positions, from which r²SCAN relaxed it. A reconstruction may have been missed, and no other thickness was tried.", "The values leave out spin–orbit coupling."], "values": {"surface_energy_J_per_m2": 0.67, "work_function_eV": 2.29, "tensile_surface_stress_averaged_over_directions_N_per_m": 2.2, "outer_atoms_move_out_from_slab_middle_A": {"Sr": -0.07}}, "structure": {"cell": {"a": 9.406, "b": 8.826, "c": 7.206, "beta": 100.48}, "sites": [["Sr", "4e", 0, 0.1071, 0.25], ["Sr", "8f", 0.1728, 0.4292, 0.9889], ["Ir", "8f", 0.1608, 0.2296, 0.6273], ["C", "4e", 0, 0.7816, 0.25]], "relaxed_in": "r²SCAN", "starting_structure": "a calculated one from the Alexandria database", "slab": {"atoms": 36, "thickness_A": 13.4, "surface_cell": {"a": 6.45, "b": 10.29, "gamma": 97.6}}}, "ground_state": {"method": "r²SCAN", "program": "dft", "energy_above_hull_meV_per_atom": 26, "magnetic_order": "none"}, "notes_on_the_results": {"notes": ["Another cut of this face gives 0.67 J/m²."]}, "run_times": {"this_property": ["The learned potential PET-OMat, first guess at the structure, which DFT may not use (12 atoms): 8 s on 4 vCPUs (AMD EPYC).", "The learned potential PET-OMat, screening and relaxations of candidate slabs, 3 runs (at most 112 atoms): from 2.0 min (1 face) to 8.5 min (15 faces) on 16 vCPUs, summing to 13 min.", "r²SCAN relaxation in a fixed cell, 6 runs (cell with vacuum): from 2.1 min (48 atoms, 15 k-points, 7 steps) to 7.4 min (60 atoms, 12 k-points, 9 steps) on 16 vCPUs (Intel Xeon), summing to 23 min.", "r²SCAN single point, 9 runs: from 45 s (12 atoms, 810 k-points) to 5.2 min (60 atoms, 30 k-points, cell with vacuum) on 16 vCPUs, summing to 19 min.", "Together these used 15 vCPU-hours.", "These runs were for 6 cuts of its faces together."]}}